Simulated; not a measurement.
{"formula": "YMo16O44", "space_group": "P1", "property": "magnetic ground state among collinear orders", "method": {"name": "r²SCAN+U (U = 2.7 eV on Mo)", "program": "dft", "known_error": "On oxides and halides with a U in our tests, it told rightly whether a magnet has a net moment or is an antiferromagnet in 158 of 184, missed measured ordered moments by 0.3 μB on average, and gave an order to 10 of 11 that really have none. Its competing phases and elements may have used one too. Put on one zero, their energies agreed within 0.13 meV per atom in nine of ten, but about one magnetic run in fifty ended in another state."}, "notes": ["The moments are spins alone, and a site's is that within a sphere whose radius is about 0.4 of its atom's shortest bond. That holds only a third to three quarters of a 4d or 5d ion's spin.", "A label such as Mo3 counts that element's sites, in the structure's order.", "The gap in r²SCAN+U may be too narrow, but a U on Mo or W can also open a gap in a crystal that is really a metal.", "With a U, an order of the d orbitals can distort a crystal far more than it really does."], "caution": "Some of these results are doubtful; see the notes after them.", "values": {"magnetic_order": "ferrimagnetic", "kind_of_order_is_decided_in_this_method": true, "net_moment_μB_per_formula_unit": 1.0, "magnetisation_T": 0.012, "site_moments_μB": {"Mo3": 1.29, "Mo14": -1.34, "Mo5": 0.5, "Mo12": -0.44, "Mo1": 0.5, "Mo16": -0.44, "Mo15": 0.41, "O9": -0.04, "O14": -0.04, "O1": -0.13, "O2": 0.1, "O17": -0.17, "O30": 0.14, "O10": -0.17, "O37": 0.14}, "list_of_orders": [{"order": "the ground state's order (spins opposed in all of the Mo15–Mo16 pairs at 3.73 Å, all of the Mo12–Mo15 pairs at 3.74 Å, all of the Mo16–Mo5 pairs at 3.74 Å, all of the Mo14–Mo5 pairs at 5.73 Å, none of the Mo1–Mo5 pairs at 5.75 Å and all of the Mo14–Mo15 pairs at 5.78 Å)", "energy_meV_per_magnetic_atom": 0}, {"order": "spins opposed in all of the Mo15–Mo16 pairs at 3.73 Å, all of the Mo12–Mo15 pairs at 3.74 Å, all of the Mo16–Mo5 pairs at 3.74 Å, all of the Mo14–Mo5 pairs at 5.73 Å, none of the Mo1–Mo5 pairs at 5.75 Å and none of the Mo14–Mo15 pairs at 5.78 Å", "energy_meV_per_magnetic_atom": 1.3}, {"order": "spins opposed in all of the Mo15–Mo16 pairs at 3.73 Å, all of the Mo12–Mo15 pairs at 3.74 Å, all of the Mo16–Mo5 pairs at 3.74 Å, all of the Mo14–Mo5 pairs at 5.73 Å, all of the Mo1–Mo5 pairs at 5.75 Å and all of the Mo14–Mo15 pairs at 5.78 Å", "energy_meV_per_magnetic_atom": 2.4}]}, "structure": {"cell": {"a": 10.884, "b": 10.9, "c": 11.18, "alpha": 90.25, "beta": 118.83, "gamma": 119.95}, "sites": [["Y", "1a", 0, 0, 0], ["Mo", "1a", 0.1989, 0.3421, 0.625], ["Mo", "1a", 0.2303, 0.5761, 0.3822], ["Mo", "1a", 0.2544, 0.6285, 0.8704], ["Mo", "1a", 0.2725, 0.8376, 0.1505], ["Mo", "1a", 0.2786, 0.8586, 0.624], ["Mo", "1a", 0.2844, 0.1231, 0.8527], ["Mo", "1a", 0.2998, 0.1494, 0.4424], ["Mo", "1a", 0.313, 0.4349, 0.147], ["Mo", "1a", 0.6917, 0.57, 0.8525], ["Mo", "1a", 0.7057, 0.8534, 0.5582], ["Mo", "1a", 0.7222, 0.881, 0.1492], ["Mo", "1a", 0.7257, 0.1485, 0.3772], ["Mo", "1a", 0.7337, 0.163, 0.8497], ["Mo", "1a", 0.7545, 0.3763, 0.1284], ["Mo", "1a", 0.778, 0.4286, 0.6245], ["Mo", "1a", 0.8041, 0.655, 0.3771], ["O", "1a", 0.0009, 0.5258, 0.7486], ["O", "1a", 0.0077, 0.4795, 0.2538], ["O", "1a", 0.0436, 0.7697, 0.5039], ["O", "1a", 0.0922, 0.8396, 0.084], ["O", "1a", 0.1709, 0.0074, 0.9196], ["O", "1a", 0.1756, 0.0885, 0.255], ["O", "1a", 0.1755, 0.1994, 0.7428], ["O", "1a", 0.2048, 0.1983, 0.5082], ["O", "1a", 0.2265, 0.4622, 0.4958], ["O", "1a", 0.2312, 0.4787, 0.7439], ["O", "1a", 0.2325, 0.4971, 0.0002], ["O", "1a", 0.2407, 0.4457, 0.2579], ["O", "1a", 0.2457, 0.2525, 0.0832], ["O", "1a", 0.2607, 0.7227, 0.4917], ["O", "1a", 0.2709, 0.7125, 0.2519], ["O", "1a", 0.2778, 0.7786, 0.006], ["O", "1a", 0.279, 0.7568, 0.7466], ["O", "1a", 0.3058, 0.022, 0.7478], ["O", "1a", 0.3152, 0.0048, 0.5051], ["O", "1a", 0.4584, 0.0208, 0.2623], ["O", "1a", 0.4657, 0.4451, 0.7507], ["O", "1a", 0.4921, 0.269, 0.9966], ["O", "1a", 0.4982, 0.6936, 0.4954], ["O", "1a", 0.5058, 0.3086, 0.507], ["O", "1a", 0.5149, 0.7348, 0.0021], ["O", "1a", 0.5381, 0.5559, 0.2498], ["O", "1a", 0.545, 0.9804, 0.7377], ["O", "1a", 0.6896, 0.997, 0.4959], ["O", "1a", 0.6973, 0.9791, 0.2523], ["O", "1a", 0.728, 0.2453, 0.2514], ["O", "1a", 0.7294, 0.2231, 0.9942], ["O", "1a", 0.7353, 0.2877, 0.7489], ["O", "1a", 0.7427, 0.2788, 0.5026], ["O", "1a", 0.7595, 0.7526, 0.9203], ["O", "1a", 0.764, 0.5667, 0.741], ["O", "1a", 0.7757, 0.5062, 0.9963], ["O", "1a", 0.7769, 0.5273, 0.2535], ["O", "1a", 0.7766, 0.541, 0.4988], ["O", "1a", 0.7989, 0.8062, 0.49], ["O", "1a", 0.8285, 0.8041, 0.2585], ["O", "1a", 0.8337, 0.9152, 0.7461], ["O", "1a", 0.8404, 0, 0.086], ["O", "1a", 0.9147, 0.1617, 0.9162], ["O", "1a", 0.9625, 0.2334, 0.4985]], "relaxed_in": "r²SCAN+U (U = 2.7 eV on Mo)", "starting_structure": "a calculated one from the Materials Cloud three-dimensional crystals database, as copied in the data set Massive Atomic Diversity"}, "ground_state": {"method": "r²SCAN+U", "program": "dft", "energy_above_hull_meV_per_atom": 3}, "notes_on_the_results": {"notes": ["By their coarse meshes of k-points, the list's energies can be several meV off.", "The crystal's relaxation began in space group R-3 with 61 atoms in the primitive cell, and didn't keep that symmetry.", "Spins are parallel out to 5.25 Å, and opposed in all of the Mo14–Mo5 pairs at 5.49 Å and in all of the Mo1–Mo14 pairs at 5.50 Å. That leaves out the Mo atoms with smaller moments. The pairs that O bridges at over 140° are Mo–O–Mo at 3.75 Å (171 to 177°), 4/9 opposed.", "This is the lowest state found from 86 collinear starts. The list's distances and energies, per magnetic atom, are from rougher runs with fewer k-points, on the structure relaxed from parallel spins. Some spins of a parallel start turned over by themselves, so there is no relaxed parallel state to compare with. One of the rougher runs did end with its spins parallel on Mo3, Mo14, Mo12, Mo1, Mo16 and Mo15 with Mo5 opposed, at +104 on the list's scale. The list leaves out further states, from +2.6 up. The atoms that count as magnetic here are 1/4 of the Mo.", "The electrons with a U may settle in several states, and this is the lowest that a search found in this cell. The orbitals with a U have less symmetry than the starting structure, and the atoms were free to follow."]}}